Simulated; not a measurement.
{"formula": "BaCeAgSe2S", "space_group": "Cmcm", "property": "band gap", "method": {"name": "HSE06, without phonons or spin–orbit coupling", "program": "dft", "known_error": "We have no test on such magnets, and in our tests on 44 magnetic insulators of 3d metals HSE06 missed the measured gap by 0.7 eV on average."}, "notes": ["Whether the gap is direct is judged in the zone of the magnetic cell, which is twice as large as the crystal's primitive cell and folds its bands.", "The remaining notes are on the crystal's structure and ground state.", "r²SCAN leaves the 4f electron of trivalent Ce at the Fermi level, which can make an insulator a metal. A partly filled 4f shell has several states in r²SCAN, and a calculation can end in one that is up to 0.1 eV per atom above the lowest.", "r²SCAN+rVV10 can choose the wrong magnetic order, or give one to a crystal that really has none."], "caution": "The crystal's structure or ground state is in some doubt; see the notes after the results.", "structure": {"cell": {"a": 4.325, "b": 14.008, "c": 10.699}, "sites": [["Ag", "4c", 0, 0.4727, 0.25], ["Ba", "4c", 0, 0.7398, 0.25], ["Ce", "4a", 0, 0, 0], ["Se", "8f", 0, 0.3576, 0.0565], ["S", "4c", 0, 0.0746, 0.25]], "relaxed_in": "r²SCAN+rVV10", "starting_structure": "a calculated one from the Open Quantum Materials Database"}, "values": {"band_gap_eV": 2.33, "gap_type": "direct", "least_direct_gap_eV": 2.33}, "ground_state": {"method": "r²SCAN+rVV10", "program": "dft", "energy_above_hull_meV_per_atom": 0, "band_gap_eV": 0.69, "magnetic_order": "antiferromagnetic", "kind_of_order_is_decided_in_this_method": false}, "notes_on_the_results": {"notes": ["The remaining notes are on the crystal's structure and ground state.", "The magnetic order is undecided, since the states that were compared may fill their orbitals differently."]}, "run_times": {"this_property": ["HSE06 single point with band energies (24 atoms, 12 k-points, bands at 6 k-points, spin-polarised): 28 min on 32 vCPUs (Intel Xeon)."]}}